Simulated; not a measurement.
{"formula": "TaAl7", "space_group": "Fm-3m", "property": "electric field gradients and quadrupole couplings", "method": {"name": "r²SCAN", "program": "dft", "known_error": "In our tests on 74 crystals, 83 quadrupole couplings of various elements lay typically 10% from the measured ones, and within 25% four times in five, though small ones can be far off."}, "notes": ["The gradients are for atoms at rest. Vzz is the tensor's principal value of largest size. A coupling is the size of eQVzz/h, for the isotope's tabulated quadrupole moment Q (Stone, IAEA, INDC(NDS)-0833, 2021). A site's number counts its element's sites in the structure's order.", "Spin–orbit coupling is left out, which can move the gradients at and beside Ta. In our tests it moved some heavy elements' by next to nothing, and Bi's in Bi₂Se₃ by over half."], "structure": {"cell": {"a": 7.998}, "sites": [["Ta", "4a", 0, 0, 0], ["Al", "4b", 0.5, 0.5, 0.5], ["Al", "24d", 0, 0.25, 0.25]], "relaxed_in": "r²SCAN", "starting_structure": "a calculated one from the Alexandria database"}, "values": {"sites": {"Ta": {"Vzz_1e21_V_per_m2": 0.0}, "Al1": {"Vzz_1e21_V_per_m2": 0.0}, "Al2": {"Vzz_1e21_V_per_m2": -1.83, "asymmetry": 0.19, "Vzz_axis": "along ⟨110⟩ (towards a neighbouring Ta)", "isotope": "27Al", "quadrupole_coupling_size_MHz": 6.49, "highest_NQR_line_MHz": 1.93}}}, "ground_state": {"method": "r²SCAN", "program": "dft", "energy_above_hull_meV_per_atom": 124, "magnetic_order": "none"}, "notes_on_the_results": {"notes": ["By Löwdin's projections, Al2's p orbital along the axis of Vzz holds 0.78 electrons, and the two across it 0.68 each on average. These counts move charge from anions to cations, so they compare only between sites with like neighbours, and to about 0.03 electron. In our tests an imbalance of under 0.2 electron followed the gradient poorly."]}, "run_times": {"this_property": ["r²SCAN single point with electric field gradients, 2 runs (8 atoms): 7 s (11×11×11 k-mesh) and 11 s (15×15×15 k-mesh) on 4 vCPUs (Intel Xeon).", "r²SCAN single point (8 atoms, 9×9×9 k-mesh): 9 s on 4 vCPUs (Intel Xeon).", "Together these used 1.8 vCPU-minutes."]}}